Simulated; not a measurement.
{"material": "amorphous Ta₀.₇Y₀.₃O₁.₆N₀.₄ on GaN", "family": "amorphous insulators on GaN and silicon carbide", "design": {"channel": "GaN", "host": "Ta", "guest": "Y", "share": 0.3, "nitrogen": 0.2}, "what": "one cell of amorphous Ta₀.₇Y₀.₃O₁.₆N₀.₄", "formula": "Ta23Y10N13O53", "method": "Quenched from the melt with the learned potential PET-MAD, which also gave the vibrations, and relaxed with its cell in r²SCAN (our DFT code). The gap with vibrations is from one snapshot, so its difference from the gap at rest is noisy. A gap is at Γ. It passes over one filled level for every 20 anions, and up to as many empty ones that are spread over fewer than ten atoms. The optical permittivity is from r²SCAN in VASP.", "check_against_measurements": {"summary": "Barriers for holes were compared with 18 photoemission values from three groups, mostly of simple oxides on GaN. A change of insulator within one group's values was 0.63 eV off, against 1.03 eV for predicting no change, but among the metal oxides alone it was hardly better than predicting no change. Barriers for electrons failed the same check (1.6 eV off, no better than no change), and oxynitrides, the interface's own dipole and the other properties are unchecked.", "properties": {"barrier for holes": {"bar": "missed, with an error in a change of 0.63 eV, where 0.5 was allowed and predicting no change gives 1.03", "least_change_taken_as_resolved": "0.65 eV"}}, "failed": {"barrier for electrons": "an error in a change of 1.63 eV, against a bar of 0.50 and 1.60 for predicting no change"}}, "known_limit": "Against 12 measured cases on GaN and SiC, ten of this method's conduction edges were within about 0.8 eV, as often high as low. MgO's was about 3 eV too low, and that of an oxide of Al and Ti 1.5 eV too high. So a change in the barrier for electrons between insulators was no better than predicting none.", "caveats": ["By our own rule, a cell is partly crystallised if its cations' strongest Bragg peak is over half a perfect crystal's. Glassy ones have 0.15 to 0.4 of it, and some lie between.", "The hybrid's gaps of these glasses can miss those of real films by about 2 eV either way. Silica's is 9.9 eV against a measured 8.9 (Afanas'ev and Stesmans, 2000), and MgO's barriers on GaN are 2.3 eV for holes and 0.1 for electrons, against a measured 1.2 and 2.8 (Supardan and colleagues, 2019)."], "quench_ps": 14.4, "partly_crystallised": false, "density_g_cm3": 7.265, "optical_permittivity_zz": 4.693, "gap_ev": {"r2scan": 3.151, "hse06": 4.007, "dielectric_dependent_pbe0": 4.464, "dielectric_dependent_pbe0_with_vibrations": 4.303}, "cations": {"Ta": {"anions_around": 5.478, "median_bond_angstrom": 1.981}, "Y": {"anions_around": 7.1, "median_bond_angstrom": 2.309}}, "largest_force_left_ev_angstrom": 0.025, "structure_from_learned_potential": {"lattice_angstrom": [[11.247, 0.0, 0.0], [0.0, 11.247, 0.0], [0.0, 0.0, 11.247]], "sites_fractional": [["O", 0.1557, 0.1719, 0.8083], ["Y", 0.9359, 0.8896, 0.1228], ["N", 0.9609, 0.2812, 0.2504], ["O", 0.9662, 0.0319, 0.3243], ["Ta", 0.5325, 0.5073, 0.212], ["Y", 0.485, 0.7242, 0.6516], ["N", 0.5364, 0.0657, 0.6176], ["Ta", 0.0273, 0.3187, 0.0959], ["O", 0.3302, 0.4926, 0.9656], ["O", 0.9772, 0.7931, 0.7161], ["Ta", 0.0103, 0.3425, 0.4094], ["O", 0.8642, 0.3219, 0.0067], ["O", 0.5182, 0.8032, 0.844], ["O", 0.6847, 0.0243, 0.8519], ["N", 0.0165, 0.3429, 0.6074], ["Ta", 0.3445, 0.666, 0.3609], ["Ta", 0.3838, 0.4178, 0.8169], ["Ta", 0.8328, 0.1553, 0.2839], ["N", 0.3577, 0.819, 0.2883], ["Ta", 0.881, 0.1606, 0.6216], ["O", 0.7336, 0.2508, 0.6534], ["O", 0.9706, 0.5004, 0.3993], ["O", 0.9569, 0.9722, 0.9392], ["Ta", 0.3772, 0.0458, 0.5183], ["N", 0.2507, 0.0522, 0.3849], ["O", 0.7647, 0.7756, 0.7784], ["O", 0.5026, 0.3593, 0.6994], ["O", 0.7727, 0.5673, 0.026], ["O", 0.8298, 0.0627, 0.1425], ["O", 0.6331, 0.3726, 0.4679], ["O", 0.3427, 0.9059, 0.6031], ["N", 0.7383, 0.8291, 0.0309], ["Ta", 0.1088, 0.034, 0.9064], ["N", 0.8081, 0.5153, 0.5863], ["N", 0.6557, 0.8156, 0.5634], ["N", 0.6971, 0.1052, 0.3919], ["O", 0.4198, 0.8933, 0.0889], ["O", 0.2485, 0.38, 0.7295], ["O", 0.9968, 0.7438, 0.0003], ["Y", 0.2026, 0.5303, 0.1154], ["Ta", 0.5961, 0.2521, 0.3644], ["Ta", 0.8232, 0.8283, 0.6204], ["Ta", 0.1593, 0.2382, 0.66], ["O", 0.1614, 0.9297, 0.7946], ["O", 0.4426, 0.2779, 0.9079], ["N", 0.4882, 0.3332, 0.2402], ["Y", 0.8345, 0.132, 0.9561], ["O", 0.1891, 0.6198, 0.3117], ["Ta", 0.7249, 0.4113, 0.9732], ["Y", 0.5775, 0.1929, 0.7785], ["O", 0.092, 0.8528, 0.4811], ["O", 0.4306, 0.5814, 0.784], ["O", 0.3706, 0.5505, 0.2143], ["O", 0.6933, 0.5556, 0.2579], ["O", 0.1886, 0.978, 0.0457], ["O", 0.5526, 0.6428, 0.0949], ["O", 0.9187, 0.154, 0.7791], ["Y", 0.6978, 0.6291, 0.4459], ["Ta", 0.7281, 0.6909, 0.1338], ["O", 0.0742, 0.6236, 0.5718], ["O", 0.2502, 0.719, 0.0594], ["O", 0.6549, 0.2259, 0.9713], ["Ta", 0.6416, 0.9909, 0.5146], ["O", 0.1797, 0.686, 0.818], ["O", 0.7171, 0.2721, 0.2353], ["O", 0.8639, 0.742, 0.4841], ["O", 0.4483, 0.1875, 0.4171], ["Ta", 0.0211, 0.6948, 0.8487], ["Y", 0.2993, 0.2346, 0.2876], ["O", 0.9647, 0.5434, 0.7981], ["O", 0.183, 0.3406, 0.1617], ["O", 0.0341, 0.4777, 0.0491], ["O", 0.358, 0.1831, 0.1037], ["O", 0.1005, 0.8389, 0.2293], ["Y", 0.0199, 0.6952, 0.3723], ["N", 0.8162, 0.997, 0.5924], ["Ta", 0.2483, 0.8541, 0.1502], ["O", 0.508, 0.6038, 0.3685], ["Y", 0.1818, 0.7921, 0.6434], ["O", 0.5719, 0.4178, 0.0575], ["O", 0.0416, 0.1759, 0.0092], ["O", 0.5528, 0.0838, 0.1745], ["O", 0.8809, 0.2306, 0.4527], ["O", 0.1721, 0.3149, 0.4164], ["Ta", 0.5077, 0.237, 0.0845], ["Ta", 0.9706, 0.5084, 0.6312], ["Y", 0.4136, 0.6746, 0.9576], ["Ta", 0.0924, 0.0129, 0.4338], ["O", 0.5846, 0.5718, 0.5984], ["Ta", 0.6715, 0.8629, 0.8819], ["O", 0.3312, 0.6852, 0.5277], ["O", 0.6307, 0.817, 0.2439], ["N", 0.7001, 0.4302, 0.8142], ["O", 0.3026, 0.1709, 0.6062], ["O", 0.8657, 0.7289, 0.2262], ["Ta", 0.5096, 0.9244, 0.2301], ["O", 0.5005, 0.9596, 0.4044], ["Ta", 0.669, 0.4295, 0.6435], ["N", 0.0608, 0.11, 0.5708]]}, "structure_after_r2scan": {"lattice_angstrom": [[11.498, 0.081, -0.217], [0.081, 11.058, 0.206], [-0.217, 0.206, 10.94]], "sites_fractional": [["O", 0.1719, 0.1751, 0.798], ["Y", 0.9303, 0.8922, 0.1338], ["N", 0.9587, 0.2798, 0.2427], ["O", 0.9614, 0.0252, 0.3187], ["Ta", 0.5302, 0.514, 0.2103], ["Y", 0.4832, 0.7421, 0.6498], ["N", 0.5392, 0.0594, 0.6227], ["Ta", 0.0226, 0.3299, 0.0835], ["O", 0.3306, 0.4912, 0.9593], ["O", 0.9762, 0.764, 0.7353], ["Ta", 0.012, 0.3319, 0.4075], ["O", 0.8633, 0.3264, 0.9987], ["O", 0.5218, 0.8068, 0.8465], ["O", 0.6884, 0.0293, 0.8525], ["N", 0.0085, 0.3328, 0.6079], ["Ta", 0.3443, 0.6661, 0.3579], ["Ta", 0.38, 0.4282, 0.805], ["Ta", 0.8282, 0.1572, 0.2779], ["N", 0.3618, 0.8252, 0.2884], ["Ta", 0.8884, 0.1627, 0.6265], ["O", 0.7505, 0.2405, 0.6804], ["O", 0.9764, 0.4939, 0.4022], ["O", 0.9617, 0.9781, 0.9573], ["Ta", 0.3796, 0.0358, 0.5189], ["N", 0.2504, 0.0494, 0.3813], ["O", 0.7696, 0.7746, 0.7954], ["O", 0.4981, 0.3691, 0.6931], ["O", 0.7818, 0.5613, 0.0331], ["O", 0.8207, 0.0698, 0.1341], ["O", 0.6231, 0.3469, 0.4824], ["O", 0.3409, 0.8982, 0.6145], ["N", 0.7373, 0.8345, 0.0447], ["Ta", 0.1017, 0.0408, 0.8911], ["N", 0.7977, 0.508, 0.5651], ["N", 0.6672, 0.8168, 0.575], ["N", 0.6977, 0.0968, 0.3863], ["O", 0.4304, 0.8884, 0.0865], ["O", 0.2494, 0.3895, 0.7096], ["O", 0.9844, 0.7358, 0.015], ["Y", 0.204, 0.544, 0.0988], ["Ta", 0.5915, 0.2424, 0.3608], ["Ta", 0.8367, 0.8247, 0.6363], ["Ta", 0.1707, 0.2412, 0.6414], ["O", 0.1492, 0.9235, 0.7927], ["O", 0.4397, 0.2795, 0.9013], ["N", 0.4823, 0.3408, 0.2386], ["Y", 0.8347, 0.1359, 0.9429], ["O", 0.1941, 0.6141, 0.3039], ["Ta", 0.7156, 0.4102, 0.9732], ["Y", 0.5718, 0.1944, 0.7762], ["O", 0.0955, 0.8482, 0.4936], ["O", 0.4187, 0.5978, 0.7771], ["O", 0.3784, 0.5809, 0.1809], ["O", 0.6879, 0.5541, 0.2667], ["O", 0.2032, 0.9998, 0.033], ["O", 0.5684, 0.6479, 0.0869], ["O", 0.9549, 0.1281, 0.7826], ["Y", 0.699, 0.6572, 0.4414], ["Ta", 0.737, 0.6832, 0.1382], ["O", 0.076, 0.6131, 0.5749], ["O", 0.2469, 0.7409, 0.05], ["O", 0.6535, 0.2321, 0.9713], ["Ta", 0.6487, 0.9902, 0.5243], ["O", 0.1626, 0.6544, 0.845], ["O", 0.711, 0.2785, 0.2329], ["O", 0.8729, 0.741, 0.4962], ["O", 0.4475, 0.1756, 0.4076], ["Ta", 0.0093, 0.6485, 0.8798], ["Y", 0.296, 0.2415, 0.2885], ["O", 0.9395, 0.5198, 0.7845], ["O", 0.1691, 0.3617, 0.1696], ["O", 0.0392, 0.493, 0.0071], ["O", 0.3496, 0.1989, 0.1039], ["O", 0.1087, 0.8502, 0.2298], ["Y", 0.0291, 0.6912, 0.3806], ["N", 0.8245, 0.9973, 0.6001], ["Ta", 0.2485, 0.8717, 0.1458], ["O", 0.4983, 0.591, 0.3697], ["Y", 0.174, 0.7685, 0.666], ["O", 0.5648, 0.4241, 0.0517], ["O", 0.0518, 0.1914, 0.0059], ["O", 0.5447, 0.0895, 0.1777], ["O", 0.8781, 0.2255, 0.4493], ["O", 0.1739, 0.3108, 0.4344], ["Ta", 0.4979, 0.2445, 0.0806], ["Ta", 0.9587, 0.5015, 0.6179], ["Y", 0.4152, 0.6839, 0.9666], ["Ta", 0.0952, 0.0069, 0.4279], ["O", 0.5834, 0.585, 0.5914], ["Ta", 0.672, 0.865, 0.8868], ["O", 0.3291, 0.6835, 0.5254], ["O", 0.6328, 0.806, 0.2635], ["N", 0.6907, 0.4435, 0.8113], ["O", 0.3145, 0.1665, 0.6047], ["O", 0.8688, 0.7212, 0.2428], ["Ta", 0.513, 0.9184, 0.2352], ["O", 0.5045, 0.9469, 0.416], ["Ta", 0.66, 0.4403, 0.6349], ["N", 0.0682, 0.1113, 0.5584]]}, "run_times": ["r²SCAN and HSE06 on the channel's crystal in our DFT code (4 atoms): 11 s on 16 vCPUs (Intel Xeon).", "melt, quench and vibrations of the glass with PET-MAD, 6 runs (99 atoms): 1,079 to 2,086 s each on 4 vCPUs (AMD EPYC, Intel Xeon).", "r²SCAN relaxation of the glass in our DFT code, 6 runs (99 atoms): 281 to 701 s each on 16 vCPUs (Intel Xeon).", "levels of the glass in our DFT code, once with HSE06 and twice with dielectric-dependent PBE0, 6 runs (99 atoms): 292 to 492 s each on 16 vCPUs (Intel Xeon).", "melt and quench of the insulator on the channel with PET-MAD, 10 runs (284 atoms): 744 to 3,537 s each on 16 vCPUs (AMD EPYC, Intel Xeon).", "r²SCAN relaxation of the stack in our DFT code, 10 runs (374 atoms): 441 to 2,018 s each on 16 vCPUs (Intel Xeon)."]}